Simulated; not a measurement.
{"formula": "C6H9ClN2O6P2", "space_group": "P-1", "property": "effective masses", "method": {"name": "r²SCAN+rVV10 without spin–orbit coupling or phonons, as the bare bands' conductivity masses, averaged over each edge's carriers at 300 K", "program": "The DFT code and BoltzTraP2 26.3.1"}, "notes": ["A carrier's mass is the harmonic mean over directions.", "The distance to the next band is the least at one k-point, among the states within 0.1 eV of the edge.", "Values are capped at 50 mₑ. A heavier mass is only rough, and the interpolation's noise can make it far too light.", "Coordinates of k are in the reciprocal axes of the conventional cell.", "The remaining notes are on the crystal's structure and ground state.", "The gap in r²SCAN+rVV10 is typically 20 to 30% too narrow, by our tests."], "caution": "Some of these results are doubtful; see the notes after them.", "structure": {"cell": {"a": 7.573, "b": 8.508, "c": 8.99, "alpha": 110.61, "beta": 102.37, "gamma": 94.63}, "sites": [["C", "2i", 0.0546, 0.2838, 0.2515], ["C", "2i", 0.1962, 0.9753, 0.4501], ["C", "2i", 0.1935, 0.1284, 0.4228], ["C", "2i", 0.3175, 0.2711, 0.5433], ["C", "2i", 0.4139, 0.11, 0.7071], ["C", "2i", 0.427, 0.2613, 0.6831], ["H", "2i", 0.003, 0.0185, 0.2004], ["H", "2i", 0.0919, 0.3972, 0.366], ["H", "2i", 0.1852, 0.5099, 0.9547], ["H", "2i", 0.2331, 0.9842, 1.0153], ["H", "2i", 0.2867, 0.8639, 0.6173], ["H", "2i", 0.329, 0.3912, 0.5272], ["H", "2i", 0.4888, 0.0922, 0.8148], ["H", "2i", 0.5109, 0.3111, 0.2537], ["H", "2i", 0.4783, 0.628, 0.2261], ["P", "2i", 0.1858, 0.717, 0.8402], ["P", "2i", 0.2142, 0.309, 0.1299], ["O", "2i", 0.1693, 0.4516, 0.0755], ["O", "2i", 0.2057, 0.5456, 0.8561], ["O", "2i", 0.2082, 0.138, -0.0031], ["O", "2i", 0.2403, 0.8601, 0.0146], ["O", "2i", 0.2955, 0.7437, 0.7267], ["O", "2i", 0.4003, 0.3669, 0.2679], ["N", "2i", 0.0709, 0.1321, 0.2896], ["N", "2i", 0.3004, 0.9731, 0.5895], ["Cl", "2i", 0.0689, 0.7867, 0.3115]], "relaxed_in": "r²SCAN+rVV10", "starting_structure": "a measured one from the Crystallography Open Database"}, "values": {"electron_mass_mₑ": 10, "electron_masses_by_direction_mₑ": {"along a": 3.6, "at 8° from b": "over 50", "at 7° from the normal to the ab plane": "over 50"}, "electron_density_of_states_mass_mₑ": 9.8, "effective_density_of_conduction_states_at_300_K_per_cm3": 7.7e+20, "conduction_bottom_at": "Γ", "distance_to_the_next_conduction_band_eV": 0.21, "hole_mass_mₑ": 5.7, "hole_masses_by_direction_mₑ": {"at 14° from [1−11]": 2.9, "at 18° from [10−1]": 7.3, "at 17° from the normal to the ac plane": 24}, "hole_density_of_states_mass_mₑ": 5.4, "effective_density_of_valence_states_at_300_K_per_cm3": 3.1e+20, "valence_top_at": "zone-boundary point k = (0, 0.5, −0.5)", "distance_to_the_next_valence_band_eV": 0.12}, "ground_state": {"method": "r²SCAN+rVV10", "program": "dft", "energy_above_hull_meV_per_atom": 221, "magnetic_order": "none"}, "notes_on_the_results": {"notes": ["Electrons, whose edge lies at Γ: 3.64 mₑ along a, 54 at 8° from b and 310 at 7° from the normal to the ab plane, with a harmonic mean of 10.1. Their density-of-states mass, with all bands and valleys, is 9.83 mₑ. At the edge's own wavevector, the next band lies 0.48 eV higher. Among the states within 0.1 eV of the edge, that vertical distance falls to about 0.21 eV."], "on_the_method": {"known_error": "We have no test on bands as narrow as its electrons' and holes', whose masses depend strongly on the functional, and whose real carriers often hop as small polarons."}}, "run_times": {"this_property": ["r²SCAN+rVV10 single point with band energies, 4 runs (52 atoms, 3×3×3 k-mesh): from 33 s (bands at 62 k-points) to 84 s (bands at 320 k-points) on 16 vCPUs, summing to 3.7 min.", "BoltzTraP2, band interpolation and Boltzmann transport (52 atoms, 4 bands, 328 irreducible k-points): 3 s on 4 vCPUs (AMD EPYC).", "Together these used 59 vCPU-minutes."]}}